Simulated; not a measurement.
{"formula": "LaY9In2", "space_group": "P4/mmm", "property": "plasma frequency and Fermi velocity", "method": {"name": "r²SCAN", "program": "The DFT code and BoltzTraP2 26.3.1", "known_error": "In our tests on 28 metals, its plasma frequencies missed the measured ones by 13% in the median and were mostly too high, most of all in the magnets Fe and FeSn, at 1.7 and 2.6 times the measured."}, "notes": ["BoltzTraP2 interpolated the bands from 164 irreducible k-points. The sums over the Fermi surface are at 300 K, without spin–orbit coupling. The plasma frequency is Drude's, unscreened. All electrons are taken to have one mean free path λ, which isn't calculated. Correlations that make electrons heavier are left out.", "These are the figures of the magnetic order that is given, and can change much with that order.", "The remaining notes are on the crystal's structure and ground state.", "r²SCAN can give a metal moments that are too large, or that the real one lacks, and can choose the wrong order."], "caution": "The crystal's structure or ground state is in some doubt; see the notes after the results.", "structure": {"cell": {"a": 4.989, "c": 14.892}, "sites": [["La", "1a", 0, 0, 0], ["Y", "1c", 0.5, 0.5, 0], ["Y", "2e", 0, 0.5, 0.5], ["Y", "2h", 0.5, 0.5, 0.3422], ["Y", "4i", 0, 0.5, 0.1769], ["In", "2g", 0, 0, 0.3388]], "relaxed_in": "r²SCAN", "starting_structure": "a calculated one from the Alexandria database"}, "values": {"plasma_frequency_eV": 1.4, "rms_fermi_velocity_1e5_m_per_s": 1.76, "resistivity_times_mean_free_path_1e-16_ohm_m2": 47.7, "lowest_plasma_frequency_eV": 1.33, "highest_plasma_frequency_eV": 1.44, "resistivity_times_mean_free_path_along_best_axis_1e-16_ohm_m2": 46.6, "resistivity_times_mean_free_path_along_worst_axis_1e-16_ohm_m2": 49.9}, "ground_state": {"method": "r²SCAN", "program": "dft", "energy_above_hull_meV_per_atom": 70, "magnetic_order": "antiferromagnetic", "kind_of_order_is_decided_in_this_method": false}, "notes_on_the_results": {"notes": ["The plasma frequency is 1.44 eV in the ab plane and 1.33 along c, with a root mean square of 1.40. On their own k-mesh, these sums have 0.75 states per eV and atom at the Fermi level.", "The resistivity times λ is 46.6 × 10⁻¹⁶ Ω m² in the ab plane and 49.9 along c, with a harmonic mean of 47.7.", "The remaining notes are on the crystal's structure and ground state.", "The magnetic order is undecided, since the lowest states are too close to rank with confidence.", "Against the structure on which the magnetic orders were first compared, the lowest one's relaxation strains the crystal by up to 2.1% and shifts atoms by up to 0.05 Å."]}, "run_times": {"this_property": ["r²SCAN single point with band energies, 5 runs (12 atoms, 256 k-points, spin-polarised): from 43 s (bands at 30 k-points) to 99 s (bands at 320 k-points) on 16 vCPUs (AMD EPYC), summing to 5.8 min.", "BoltzTraP2, band interpolation and Boltzmann transport, 3 runs (12 atoms): from 3 s (18 bands, 30 irreducible k-points) to 5 s (20 bands, 164 irreducible k-points) on 4 vCPUs (AMD EPYC), summing to 11 s.", "Together these used 93 vCPU-minutes."]}}